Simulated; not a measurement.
{"formula": "NiSi64", "space_group": "P-43m", "property": "elastic stiffness", "method": {"name": "r²SCAN, from the stresses under small strains with the atoms relaxed, at 0 K", "program": "dft", "known_error": "In our tests of r²SCAN on semiconductors and insulators without moments, the bulk modulus was typically 6% from the measured one (167 crystals), and the shear modulus 4%, mostly too high (57)."}, "notes": ["The remaining notes are on the crystal's structure and ground state.", "In an intermetallic compound, boride, carbide or silicide of a transition metal, the gap in r²SCAN can be too wide as well as too narrow."], "caution": "Some of these results are doubtful; see the notes after them.", "structure": {"cell": {"a": 10.888}, "sites": [["Ni", "1a", 0, 0, 0], ["Si", "4e", 0.1268, 0.1268, 0.1268], ["Si", "4e", 0.2513, 0.2513, 0.2513], ["Si", "4e", 0.625, 0.625, 0.625], ["Si", "4e", 0.7499, 0.7499, 0.7499], ["Si", "6f", 0.2493, 0, 0], ["Si", "6g", 0.2501, 0.5, 0.5], ["Si", "12h", 0.2496, 0.5, 0], ["Si", "12i", 0.125, 0.125, 0.6256], ["Si", "12i", 0.3753, 0.3753, 0.1247]], "relaxed_in": "r²SCAN", "starting_structure": "a calculated one from the Open Quantum Materials Database"}, "values": {"bulk_modulus_GPa": null, "shear_modulus_GPa": null, "young_modulus_GPa": null, "poisson_ratio": null, "elastically_stable": null, "elastic_constants_GPa": null, "density_g_per_cm3": 2.39}, "ground_state": {"method": "r²SCAN", "program": "dft", "energy_above_hull_meV_per_atom": 30, "magnetic_order": "none"}, "notes_on_the_results": {"notes": ["A strain of about 1% moves atoms by up to 0.23 Å, too far for the stresses to be taken as linear in it, so there are no reliable elastic constants. The crystal is very soft along that motion, or unstable. Atoms of the site Ni move furthest, one of them roughly along b, under the strain ε₂ = +1%, ε₅ = −1.5%.", "A linear fit to the stresses all the same gives, in GPa, C₁₁ = 165, C₁₂ = 63.7, C₄₄ = 75.1 (atoms relaxed under strains of about 1%). Hill's mean of those gives a bulk modulus of 97.3 GPa and a shear modulus of 64.0 GPa. These numbers may be far off, and don't count as results."]}, "run_times": {"this_property": ["r²SCAN relaxation in a fixed cell for the elastic constants, 2 runs (65 atoms, 54 k-points, 6 steps): 2.1 to 2.6 min each on 16 vCPUs (AMD EPYC)."]}}